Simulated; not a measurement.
{"formula": "BiMn2O2(AsO4)", "space_group": "Pnma", "property": "band gap and magnetic moments under pressure", "method": {"name": "r²SCAN+U (U = 1.7 eV on Mn), from cells of slightly less and more volume with the shape and atoms relaxed, at 0 K", "program": "dft", "known_error": "In our tests of r²SCAN on nine mostly stiff crystals without moments, the gap's dE/d ln V was on average 1.0 eV from the measured one and its dE/dP 7 meV per GPa, though a soft crystal's error per GPa can be many times that, and those tests say nothing of a magnet's slopes."}, "notes": ["The slopes leave out spin–orbit coupling, which can change them.", "The remaining notes are on the crystal's structure and ground state.", "In our tests on oxides, the gap in r²SCAN with a U missed measured ones by 0.5 eV on average, and was about as often too wide as too narrow.", "With spin–orbit coupling a gap in r²SCAN+U is usually too narrow, so it needn't be nearer the real one than the gap without.", "r²SCAN+U can choose the wrong magnetic order, or give one to a crystal that really has none."], "caution": "The crystal's structure or ground state is in some doubt; see the notes after the results.", "values": {"gap_slope_with_pressure_meV_per_GPa": -42.3, "gap_slope_with_log_volume_eV": 3.62, "least_direct_gap_slope_with_log_volume_eV": 3.45, "log_moment_slope_with_log_volume": 0.07, "hydrostatic_bulk_modulus_GPa": 85.5}, "structure": {"cell": {"a": 12.355, "b": 5.5, "c": 8.226}, "sites": [["Bi", "4c", 0.0911, 0.25, 0.0165], ["Mn", "4c", 0.3984, 0.25, 0.1929], ["Mn", "4c", 0.4084, 0.25, 0.7926], ["As", "4c", 0.1975, 0.25, 0.4659], ["O", "4c", 0.2373, 0.25, 0.2694], ["O", "4c", 0.306, 0.25, 0.5881], ["O", "8d", 0.0074, 0.5041, 0.8349], ["O", "8d", 0.1212, 0.503, 0.4923]], "relaxed_in": "r²SCAN+U (U = 1.7 eV on Mn)", "starting_structure": "a calculated one from the Materials Cloud three-dimensional crystals database, as copied in the data set Massive Atomic Diversity"}, "ground_state": {"method": "r²SCAN+U", "program": "dft", "energy_above_hull_meV_per_atom": 4, "band_gap_eV": 2.23, "band_gap_with_spin_orbit_eV": 1.97, "magnetic_order": "antiferromagnetic"}, "notes_on_the_results": {"notes": ["With 2% less and more volume (steps of 0.02 in ln V), and the shape and atoms relaxed, in the same magnetic order, the pressure changes by +1.81 and −1.61 GPa, which is a bulk modulus of 85.5 GPa. Each 1% of volume changes a by 0.61%, b by 0.20% and c by 0.19%.", "The r²SCAN+U gap changes by −73 meV when squeezed and by +71 meV when stretched, so dE/d ln V is 3.62 eV and dE/dP is −42.3 meV per GPa.", "The least direct gap changes by −70 meV when squeezed and by +68 meV when stretched, so its dE/d ln V is 3.45 eV and its dE/dP is −40.4 meV per GPa.", "The integral of the spin density's size, which is 0.97 μB per atom, changes by −0.15% when squeezed and by +0.15% when stretched, so d ln m/d ln V is 0.07.", "The remaining notes are on the crystal's structure and ground state.", "The ground state's band edges weren't searched for again with spin–orbit coupling, so its gap with that may be too wide."]}, "run_times": {"this_property": ["r²SCAN+U relaxation in a fixed cell, 6 runs (40 atoms, 105 k-points, spin-polarised): from 98 s (4 steps) to 2.5 min (6 steps) on 16 vCPUs (AMD EPYC), summing to 13 min.", "r²SCAN+U single point with band energies, 3 runs (40 atoms, 105 k-points, bands at 34 k-points, spin-polarised): 57 to 63 s each on 16 vCPUs (AMD EPYC), summing to 3.0 min.", "Together these used 4.1 vCPU-hours."]}}